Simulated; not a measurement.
{"formula": "Rb2Na2CdP2", "space_group": "R-3m", "property": "relaxed structure and formation energy", "method": {"name": "r²SCAN+rVV10", "program": "dft"}, "notes": ["A learned potential took the relaxation's first steps, and DFT finished it. No distortion of lower symmetry was looked for, except any that an order of spins or orbitals brings, so the crystal may be unstable against one.", "The hull is built from a list of measured and predicted phases of these elements, in the same method. Most of those were relaxed by a learned potential and then loosely by DFT, which in a few left the potential's cell as it was.", "The formation energy is relative to bcc Rb, bcc Na, hcp Cd and black P (measured enthalpies usually start from red P or else from white P, which lies higher).", "Our list of phases has no other structure of this formula, so none was compared."], "caution": "Some of these results are doubtful; see the notes after them.", "structure": {"cell": {"a": 5.254, "c": 28.908}, "sites": [["Rb", "6c", 0, 0, 0.2044], ["Na", "6c", 0, 0, 0.3913], ["Cd", "3a", 0, 0, 0], ["P", "6c", 0, 0, 0.0824]], "relaxed_in": "r²SCAN+rVV10", "before_relaxation": {"source": "a calculated one, made by putting other elements into a structure from the Materials Project or the Crystallography Open Database and relaxing it with the learned potential PET-OMat", "space_group": "R-3m", "cell": {"a": 5.347, "c": 29.397}, "sites": [["Rb", "6c", 0, 0, 0.2074], ["Na", "6c", 0, 0, 0.3919], ["Cd", "3a", 0, 0, 0], ["P", "6c", 0, 0, 0.0822]]}}, "values": {"formation_energy_eV_per_atom": -0.395, "energy_above_hull_meV_per_atom": 60, "cohesive_energy_eV_per_atom": 2.16, "band_gap_eV": 1.06, "gap_is_direct": true, "least_direct_gap_eV": 1.06, "density_g_per_cm3": 2.82, "volume_Å3_per_atom": 32.91, "magnetic_order": "none", "dimensions_of_bonding": 3, "is_polar": false, "nearest_neighbours_Å": {"Cd–P": 2.38, "Na–P": 3.11, "Rb–P": 3.32}, "neighbours": {"Rb": "4 P (3 at 3.32 and 1 at 3.53 Å) [RbP₄ tetrahedron, angles 105 to 114°]", "Na": "3 P at 3.11 Å [NaP₃, with angles of 115°]", "Cd": "2 P at 2.38 Å (180° apart)", "P": "1 Cd at 2.38 Å, 3 Na at 3.11 Å and 4 Rb (3 at 3.32 and 1 at 3.53 Å) [PCdNa₃Rb₄ cube]"}, "shortest_distances_of_other_pairs_Å": {"Na–Cd": 3.47, "Rb–Na": 3.66, "Rb–Rb": 3.74}, "lowest_mixture_of_other_formulas": [{"formula": "Na3P", "space_group": "P6_3/mmc", "share_of_atoms": 0.381, "formation_energy_eV_per_atom": -0.464, "structure_is_from": "the Materials Project"}, {"formula": "Rb4CdP2", "space_group": "R-3m", "share_of_atoms": 0.333, "formation_energy_eV_per_atom": -0.434, "structure_is_by_analogy": true}, {"formula": "RbCdP", "space_group": "P4/nmm", "share_of_atoms": 0.286, "formation_energy_eV_per_atom": -0.465, "structure_is_from": "Alexandria"}], "energy_above_that_mixture_meV_per_atom": 60}, "notes_on_the_results": {"notes": ["Through its 3 P, Na shares corners with 6 Na (Na–P–Na 115°). That count leaves out Rb and Cd.", "No moments survive from a start with parallel spins.", "The band gap is direct, at Γ.", "At its size, the gap in r²SCAN+rVV10 is typically 20 to 40% too narrow, by our tests, and can be under half the real one."], "on_the_method": {"known_error": "On compounds with a large volume per atom in our tests, it missed measured formation enthalpies by 0.06 eV per atom and volumes by 1.7% on average. Its competing phases and elements may have used any of our builds. Put on one zero, their energies agreed within 0.13 meV per atom in nine of ten, but about one magnetic run in fifty ended in another state."}}, "run_times": {"relaxation_and_ground_state": ["The learned potential PET-MAD, first guess at the structure, which DFT may not use (7 atoms): 11 s on 4 vCPUs (Intel Xeon).", "r²SCAN+rVV10 single point, 2 runs (7 atoms): 12 s (49 k-points, spin-polarised) and 16 s (196 k-points) on 4 vCPUs (Intel Xeon).", "r²SCAN+rVV10 relaxation (7 atoms, 49 k-points, 5 steps): 21 s on 4 vCPUs (Intel Xeon).", "r²SCAN+rVV10 single point with band energies, 2 runs (7 atoms, 49 k-points): 5 s (bands at 20 k-points) and 10 s (bands at 35 k-points) on 4 vCPUs.", "Together these used 5.0 vCPU-minutes."]}}